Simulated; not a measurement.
{"formula": "Ni14PtZn", "space_group": "Amm2", "property": "relaxed structure and formation energy", "method": {"name": "r²SCAN", "program": "dft", "known_error": "On magnetic metals in our tests, it missed measured formation enthalpies by 0.08 eV per atom and volumes by 2% on average. Its competing phases and elements may have used any of our builds. Put on one zero, their energies agreed within 0.13 meV per atom in nine of ten, but about one magnetic run in fifty ended in another state."}, "notes": ["A learned potential took the relaxation's first steps, and DFT finished it. No distortion of lower symmetry was looked for, except any that an order of spins or orbitals brings, so the crystal may be unstable against one.", "The values with spin–orbit coupling rest on a further run, with no atom moved and the spins started along c. All the others leave it out.", "The hull is built from a list of measured and predicted phases of these elements, in the same method. Most of those were relaxed by a learned potential and then loosely by DFT, which in a few left the potential's cell as it was.", "In our tests the cohesive energies of 22 transition metals missed by 0.4 eV per atom on average, and a compound carries its elements' errors in proportion.", "The states at the Fermi level are averaged over about 0.1 eV.", "A label such as Ni1 counts that element's sites, in the structure's order.", "The formation energy is relative to ferromagnetic fcc Ni, fcc Pt and hcp Zn.", "Our list of phases has no other structure of this formula, so none was compared.", "r²SCAN can give a metal moments that are too large, or that the real one lacks, and can choose the wrong order."], "structure": {"cell": {"a": 8.169, "b": 4.993, "c": 8.668}, "sites": [["Ni", "2a", 0, 0, 0.0003], ["Ni", "2a", 0, 0, 0.5], ["Ni", "4c", 0.2447, 0, 0.1637], ["Ni", "4c", 0.2462, 0, 0.6655], ["Ni", "4d", 0, 0.2509, 0.749], ["Ni", "4e", 0.5, 0.2498, 0.0829], ["Ni", "8f", 0.2423, 0.2474, 0.9174], ["Pt", "2b", 0.5, 0, 0.3321], ["Zn", "2b", 0.5, 0, 0.8331]], "relaxed_in": "r²SCAN", "before_relaxation": {"source": "a calculated one from the Alexandria database", "space_group": "Amm2", "cell": {"a": 8.248, "b": 5.051, "c": 8.764}, "sites": [["Ni", "2a", 0, 0, 0], ["Ni", "2a", 0, 0, 0.5002], ["Ni", "4c", 0.2448, 0, 0.1643], ["Ni", "4c", 0.2462, 0, 0.6651], ["Ni", "4d", 0, 0.2495, 0.7495], ["Ni", "4e", 0.5, 0.2491, 0.083], ["Ni", "8f", 0.2424, 0.2486, 0.9179], ["Pt", "2b", 0.5, 0, 0.3327], ["Zn", "2b", 0.5, 0, 0.8329]]}}, "values": {"formation_energy_eV_per_atom": -0.027, "energy_above_hull_meV_per_atom": 52, "cohesive_energy_eV_per_atom": 4.54, "band_gap_eV": 0.0, "states_at_fermi_level_per_eV_per_atom": 1.06, "unenhanced_sommerfeld_coefficient_mJ_per_K2_per_mol_of_atoms": 2.5, "density_g_per_cm3": 10.17, "volume_Å3_per_atom": 11.05, "magnetic_order": "ferromagnetic", "kind_of_order_is_decided_in_this_method": true, "net_moment_μB_per_formula_unit": 9.83, "formation_energy_with_spin_orbit_eV_per_atom": -0.026, "band_gap_with_spin_orbit_eV": 0.0, "states_at_fermi_level_with_spin_orbit_per_eV_per_atom": 1.08, "dimensions_of_bonding": 3, "is_polar": true, "nearest_neighbours_Å": {"Ni–Ni": 2.44, "Ni–Pt": 2.49, "Pt–Zn": 2.5}, "neighbours": {"Ni1, Ni2 and Ni5": "12 Ni at 2.44 to 2.51 Å [anticuboctahedron]", "Ni3": "11 Ni at 2.45 to 2.54 Å and 1 Pt at 2.55 Å [cuboctahedron]", "Ni4": "11 Ni at 2.47 to 2.52 Å and 1 Zn at 2.53 Å [cuboctahedron]", "Ni6": "8 Ni at 2.49 to 2.55 Å, 2 Pt at 2.49 and 2.51 Å and 2 Zn at 2.50 Å [anticuboctahedron]", "Ni7": "10 Ni at 2.44 to 2.55 Å, 1 Zn at 2.55 Å and 1 Pt at 2.56 Å [cuboctahedron]", "Pt": "10 Ni at 2.49 to 2.56 Å and 2 Zn at 2.50 Å [anticuboctahedron]", "Zn": "2 Pt at 2.50 Å and 10 Ni (4 at 2.50, 2 at 2.53 and 4 at 2.55 Å) [anticuboctahedron]"}, "lowest_mixture_of_other_formulas": [{"formula": "Ni", "share_of_atoms": 0.875}, {"formula": "PtZn", "space_group": "P4/mmm", "share_of_atoms": 0.125, "formation_energy_eV_per_atom": -0.632, "structure_is_from": "the Materials Project"}], "energy_above_that_mixture_meV_per_atom": 52}, "run_times": {"relaxation_and_ground_state": ["The learned potential PET-OMat, first guess at the structure, which DFT may not use (16 atoms): 6 s on 4 vCPUs (AMD EPYC).", "r²SCAN single point, 2 runs (16 atoms): 55 s (48 k-points, spin-polarised) and 88 s (256 k-points, light settings) on 4 vCPUs (Intel Xeon).", "r²SCAN single point, 11 runs (spin-polarised): from 23 s (16 atoms, 256 k-points, light settings) to 7.5 min (32 atoms, 648 k-points) on 16 vCPUs, summing to 20 min.", "r²SCAN relaxation, 4 runs: from 33 s (16 atoms, 240 k-points, 6 steps) to 4.3 min (32 atoms, 120 k-points, spin-polarised, 5 steps) on 16 vCPUs (Intel Xeon), summing to 9.4 min.", "r²SCAN single point, 4 runs (16 atoms, 256 k-points, spin-polarised, light settings): 8.2 to 12 min each on 16 vCPUs (Intel Xeon), summing to 41 min.", "r²SCAN single point with band energies (16 atoms, 1,296 k-points, bands at 223 k-points, spin-polarised): 4.4 min on 16 vCPUs (Intel Xeon).", "r²SCAN single point with density of states (16 atoms, 108 k-points, 864-point k-mesh for the density of states, spin-polarised): 56 s on 16 vCPUs (Intel Xeon).", "r²SCAN+SOC single point with density of states (16 atoms, 108 k-points, 864-point k-mesh for the density of states): 1.9 min on 16 vCPUs (AMD EPYC).", "Together these used 21 vCPU-hours."]}}